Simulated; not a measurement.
{"formula": "Ag4Zn", "space_group": "C2/m", "property": "relaxed structure and formation energy", "method": {"name": "r²SCAN", "program": "dft", "known_error": "On alloys and other crystals with few anions or none in our tests, it missed measured formation enthalpies by 0.05 eV per atom and volumes by 1.5% on average. Its competing phases and elements may have used any of our builds. Put on one zero, their energies agreed within 0.13 meV per atom in nine of ten, but about one magnetic run in fifty ended in another state."}, "notes": ["A learned potential took the relaxation's first steps, and DFT finished it. No distortion of lower symmetry was looked for, except any that an order of spins or orbitals brings, so the crystal may be unstable against one.", "The hull is built from a list of measured and predicted phases of these elements, in the same method. Most of those were relaxed by a learned potential and then loosely by DFT, which in a few left the potential's cell as it was.", "In our tests the cohesive energies of 22 transition metals missed by 0.4 eV per atom on average, and a compound carries its elements' errors in proportion.", "The states at the Fermi level are averaged over about 0.1 eV.", "A label such as Ag1 counts that element's sites, in the structure's order.", "The formation energy is relative to fcc Ag and hcp Zn."], "structure": {"cell": {"a": 9.686, "b": 2.918, "c": 7.054, "beta": 123.46}, "sites": [["Ag", "4i", 0.2134, 0, 0.8036], ["Ag", "4i", 0.4093, 0, 0.6147], ["Zn", "2a", 0, 0, 0]], "relaxed_in": "r²SCAN", "before_relaxation": {"source": "a calculated one from the Alexandria database", "space_group": "C2/m", "cell": {"a": 9.765, "b": 3.032, "c": 7.088, "beta": 124.91}, "sites": [["Ag", "4i", 0.2129, 0, 0.8035], ["Ag", "4i", 0.409, 0, 0.6149], ["Zn", "2a", 0, 0, 0]]}}, "values": {"formation_energy_eV_per_atom": -0.012, "energy_above_hull_meV_per_atom": 10, "cohesive_energy_eV_per_atom": 2.6, "band_gap_eV": 0.0, "states_at_fermi_level_per_eV_per_atom": 0.26, "unenhanced_sommerfeld_coefficient_mJ_per_K2_per_mol_of_atoms": 0.61, "density_g_per_cm3": 9.92, "volume_Å3_per_atom": 16.63, "magnetic_order": "none", "dimensions_of_bonding": 3, "is_polar": false, "nearest_neighbours_Å": {"Ag–Zn": 2.74}, "neighbours": {"Ag1": "3 Zn (2 at 2.74 and 1 at 3.06 Å) and 9 Ag at 2.85 to 2.92 Å [cuboctahedron]", "Ag2": "2 Zn at 2.77 Å and 10 Ag at 2.86 to 2.97 Å [cuboctahedron]", "Zn": "10 Ag (4 at 2.74, 4 at 2.77 and 2 at 3.06 Å) and 2 Zn at 2.92 Å [cuboctahedron]"}, "lowest_mixture_of_other_formulas": [{"formula": "Ag2Zn", "space_group": "P-62m", "share_of_atoms": 0.6, "formation_energy_eV_per_atom": -0.038, "structure_is_from": "Alexandria"}, {"formula": "Ag", "share_of_atoms": 0.4}], "energy_above_that_mixture_meV_per_atom": 10}, "notes_on_the_results": {"notes": ["Another structure of this formula, one from Alexandria in space group Immm, lies 7 meV per atom above the crystal.", "No lower state came from starting with parallel spins."]}, "run_times": {"relaxation_and_ground_state": ["The learned potential PET-MAD, first guess at the structure, which DFT may not use (5 atoms): 13 s on 4 vCPUs (Intel Xeon).", "r²SCAN single point, 5 runs (5 atoms): from 8 s (400 k-points, light settings) to 27 s (1,080 k-points) on 4 vCPUs (Intel Xeon), summing to 76 s.", "r²SCAN relaxation, 2 runs (5 atoms): 10 s (1,080 k-points, 4 steps) and 11 s (480 k-points, 8 steps) on 16 vCPUs (Intel Xeon).", "r²SCAN single point with band energies (5 atoms, 540 k-points, bands at 637 k-points): 6 s on 16 vCPUs (AMD EPYC).", "Together these used 13 vCPU-minutes."]}}